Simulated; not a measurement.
{"material": "amorphous Si₆₄Al₃₆ oxide", "family": "silicate glasses and oxynitrides", "design": {"base": "Si", "second": "Al", "second_percent": 36, "third": null, "third_percent": 0, "fourth": null, "fourth_percent": 0, "nitrogen": 0}, "nominal_atomic_percent": {"Al": 12.77, "O": 64.54, "Si": 22.7}, "method": "One cell of this glass, which learned potentials quenched from the melt and DFT then relaxed. One cell's values scatter about the glass's. Springs kept the hot anions from pairing. So fast a quench leaves more disorder than a real glass has, and the composition may really crystallise or unmix. VASP then calculated the cells in r²SCAN+rVV10 at one k-point, without spin. A learned potential proposes how the ions follow a strain or a field, and directions in which it slides are pinned. That can leave one cell's modulus a fifth too high. The moduli are Voigt's averages, an upper bound. Neighbours are counted within 1.32 times the cation's usual distance to its three nearest anions, and their means are over the cations. The mean bond length averages each kind of bond's median. The formation energy is from the elements' crystals and molecules, with no correction. The electrons' responses are plain r²SCAN's. The spectrum is of independent electrons on a finer mesh, with the empty bands raised by HSE06's shift. Tauc's line is fitted where α is 30,000 to 200,000 per cm, and no gap is given where it ends well below the cells' lowest transitions. The index is at 633 nm, from ε∞ in a finite field, with that spectrum's dispersion.", "check_against_measurements": {"summary": "Against measurements on dense films and bulk glasses of oxides and oxynitrides, this method's mean error, and its root-mean-square error in a change, were: density 1% low and 5% (45 cases); Young's modulus 18% low and 21% (29 cases); index 1% high and 3% (34 cases); dielectric constant κ 3% low and 37% (76 cases); Tauc gap 13% low and 23% (31 cases, and 1 with no value). Over amorphous materials of all sorts, they were 1% high and 2% for 50 bond lengths, and 1% high and 13% for 53 coordination numbers. No formation energy or thermal conductivity was compared.", "properties": {"density": {"bar": "met", "least_change_taken_as_resolved": "12%"}, "Young's modulus": {"bar": "missed, with an error in a change of 21% (23% among films), against a bar of 11% and 64% for predicting no change", "least_change_taken_as_resolved": "26%"}, "refractive index": {"bar": "missed, with an error in a change of 4.1% among films, against a bar of 3.5% and 19% for predicting no change", "least_change_taken_as_resolved": "7%"}, "dielectric constant κ": {"bar": "missed, with an error in a change of 37% (45% among films), against a bar of 15% and 90% for predicting no change", "least_change_taken_as_resolved": "57%"}, "Tauc gap": {"bar": "missed, with an error in a change of 23%, against a bar of 9% and 39% for predicting no change", "least_change_taken_as_resolved": "26%"}, "mean bond length": {"bar": "missed, with an error in a change of 2.7% among films, against a bar of 2% and 22% for predicting no change", "least_change_taken_as_resolved": "4%"}, "mean coordination number": {"bar": "missed, with an error in a change of 13% (15% among films), against a bar of 10% and 69% for predicting no change", "least_change_taken_as_resolved": "17%"}}}, "atoms_in_the_cell": {"Al": 14, "O": 67, "Si": 23}, "density_g_per_cm3": 2.267, "youngs_modulus_gpa": 78.212, "mean_coordination": 4.0, "mean_bond_length_angstrom": 1.672, "formation_energy_ev_per_atom": -3.005, "bulk_modulus_gpa": 49.907, "shear_modulus_gpa": 31.567, "failures": [], "structure_from_the_learned_potential": {"cubic_cell_side_angstrom": 11.551, "positions_angstrom": {"Al": [[2.579, 8.647, 8.816], [6.985, 4.01, 7.891], [4.541, 9.422, 1.331], [0.867, 4.387, 6.745], [6.139, 11.231, 11.001], [1.483, 2.315, 0.003], [9.492, 7.612, 5.823], [6.463, 4.543, 2.792], [8.432, 1.649, 2.941], [9.749, 4.786, 7.012], [6.469, 8.576, 10.708], [2.944, 5.116, 4.669], [0.077, 4.55, 1.957], [7.852, 6.427, 0.852]], "O": [[6.147, 9.79, 1.994], [3.655, 9.962, 8.485], [1.786, 3.143, 10.102], [8.72, 10.163, 8.659], [0.207, 7.726, 0.348], [3.769, 1.991, 8.862], [2.812, 1.325, 0.491], [9.317, 2.094, 4.352], [5.682, 7.345, 5.401], [4.893, 0.371, 7.149], [5.273, 5.254, 1.828], [1.549, 5.878, 9.813], [10.188, 4.296, 1.151], [1.871, 3.257, 7.46], [6.271, 9.775, 7.63], [6.451, 9.731, 4.583], [3.598, 4.647, 8.858], [9.381, 0.351, 10.583], [10.909, 7.309, 9.482], [8.671, 7.861, 1.331], [7.844, 5.616, 2.465], [3.075, 6.265, 3.422], [6.117, 2.598, 7.929], [8.994, 5.879, 5.819], [4.203, 8.673, 3.627], [8.665, 3.994, 7.993], [8.399, 8.429, 6.792], [10.833, 8.563, 2.695], [4.283, 9.583, 6.027], [1.718, 7.827, 7.504], [6.288, 7.05, 0.182], [2.448, 3.547, 4.147], [8.876, 7.407, 4.012], [9.588, 4.611, 3.824], [9.254, 1.293, 1.531], [3.455, 10.677, 1.818], [1.952, 1.194, 2.938], [5.886, 0.524, 9.561], [6.22, 0.881, 0.708], [4.473, 1.436, 2.628], [4.47, 4.942, 5.423], [10.868, 3.726, 5.939], [7.223, 8.041, 9.253], [1.291, 9.115, 9.92], [11.183, 7.563, 5.858], [1.601, 5.697, 5.803], [7.588, 10.074, 10.991], [10.254, 9.483, 10.739], [3.664, 7.367, 9.379], [3.894, 5.602, 11.254], [2.025, 8.126, 4.911], [6.889, 5.142, 4.527], [5.163, 9.712, 11.192], [11.439, 1.674, 0.119], [6.856, 2.771, 2.614], [0.033, 3.192, 3.413], [8.598, 9.875, 3.104], [10.759, 4.76, 10.232], [7.051, 0.439, 3.182], [4.107, 7.734, 1.263], [8.335, 5.341, 11.185], [0.362, 6.15, 2.437], [1.816, 8.376, 2.356], [1.492, 3.483, 1.554], [9.106, 2.812, 10.911], [6.408, 5.435, 7.147], [11.289, 5.311, 7.811]], "Si": [[4.756, 10.323, 7.405], [7.648, 9.066, 8.064], [9.035, 10.393, 10.222], [3.199, 5.912, 9.801], [0.434, 7.682, 1.927], [9.249, 8.456, 2.676], [9.563, 4.317, 11.221], [5.986, 1.376, 2.17], [7.028, 10.276, 3.192], [11.502, 8.487, 10.477], [2.796, 7.831, 3.513], [8.467, 5.75, 4.116], [4.796, 6.396, 0.772], [3.154, 0.669, 1.895], [1.215, 7.401, 6.083], [1.638, 2.756, 3.055], [9.852, 1.522, 0.031], [2.756, 3.227, 8.831], [5.151, 8.823, 4.944], [0.012, 5.849, 9.397], [10.321, 3.322, 4.443], [5.189, 1.373, 8.401], [5.775, 5.768, 5.742]]}}, "structure_relaxed_by_dft": {"cubic_cell_side_angstrom": 11.536, "positions_angstrom": {"Al": [[2.588, 8.634, 8.813], [6.984, 4.018, 7.895], [4.532, 9.405, 1.334], [0.868, 4.379, 6.727], [6.123, 11.207, 10.991], [1.483, 2.329, 0.006], [9.484, 7.6, 5.805], [6.457, 4.536, 2.8], [8.415, 1.654, 2.952], [9.746, 4.787, 7.007], [6.445, 8.553, 10.699], [2.943, 5.105, 4.661], [0.058, 4.547, 1.967], [7.838, 6.411, 0.841]], "O": [[6.139, 9.769, 1.986], [3.652, 9.958, 8.477], [1.802, 3.158, 10.094], [8.707, 10.142, 8.658], [0.202, 7.684, 0.343], [3.77, 1.985, 8.852], [2.812, 1.338, 0.496], [9.299, 2.079, 4.369], [5.678, 7.338, 5.398], [4.899, 0.375, 7.132], [5.264, 5.237, 1.834], [1.555, 5.883, 9.798], [10.159, 4.311, 1.146], [1.881, 3.263, 7.448], [6.267, 9.762, 7.61], [6.447, 9.72, 4.576], [3.614, 4.648, 8.843], [9.364, 0.343, 10.587], [10.888, 7.298, 9.461], [8.651, 7.847, 1.322], [7.834, 5.609, 2.455], [3.076, 6.247, 3.407], [6.122, 2.603, 7.935], [8.993, 5.868, 5.803], [4.206, 8.659, 3.614], [8.662, 4.012, 8.004], [8.391, 8.408, 6.783], [10.822, 8.57, 2.675], [4.273, 9.575, 6.015], [1.755, 7.806, 7.491], [6.267, 7.028, 0.179], [2.428, 3.542, 4.147], [8.875, 7.403, 3.999], [9.569, 4.591, 3.806], [9.24, 1.308, 1.539], [3.454, 10.664, 1.825], [1.932, 1.187, 2.929], [5.883, 0.508, 9.544], [6.192, 0.879, 0.704], [4.46, 1.442, 2.637], [4.468, 4.928, 5.415], [10.859, 3.735, 5.929], [7.208, 8.027, 9.246], [1.29, 9.09, 9.906], [11.175, 7.562, 5.866], [1.605, 5.692, 5.793], [7.569, 10.048, 10.984], [10.239, 9.463, 10.738], [3.684, 7.363, 9.378], [3.871, 5.582, 11.251], [2.026, 8.112, 4.891], [6.882, 5.148, 4.524], [5.146, 9.692, 11.175], [11.425, 1.689, 0.107], [6.85, 2.77, 2.616], [0.023, 3.189, 3.399], [8.589, 9.87, 3.091], [10.753, 4.75, 10.217], [7.036, 0.437, 3.166], [4.095, 7.72, 1.264], [8.313, 5.338, 11.143], [0.338, 6.144, 2.467], [1.818, 8.363, 2.338], [1.479, 3.49, 1.547], [9.085, 2.808, 10.89], [6.397, 5.437, 7.154], [11.288, 5.308, 7.796]], "Si": [[4.751, 10.312, 7.39], [7.638, 9.046, 8.051], [9.019, 10.372, 10.223], [3.204, 5.905, 9.792], [0.431, 7.666, 1.926], [9.238, 8.452, 2.66], [9.545, 4.316, 11.195], [5.971, 1.38, 2.167], [7.019, 10.265, 3.184], [11.484, 8.465, 10.468], [2.8, 7.815, 3.494], [8.462, 5.745, 4.099], [4.782, 6.376, 0.78], [3.145, 0.671, 1.899], [1.225, 7.39, 6.073], [1.627, 2.752, 3.046], [9.836, 1.526, 0.039], [2.765, 3.227, 8.817], [5.146, 8.81, 4.935], [0.016, 5.839, 9.379], [10.302, 3.31, 4.441], [5.191, 1.372, 8.389], [5.769, 5.762, 5.739]]}}, "run_times": ["melt and quench on the learned potential PET-MAD-S 1.6 (with VASP's single points, to correct its pressure), 4 runs (96 to 104 atoms): 6,552 to 7,646 s each on 4 vCPUs (AMD EPYC).", "r²SCAN+rVV10 relaxation in VASP, 6 runs (96 to 104 atoms): 175 to 389 s each on 16 vCPUs (AMD EPYC, Intel Xeon).", "r²SCAN response to a field in VASP, 4 runs (96 to 104 atoms): 804 to 1,397 s each on 16 vCPUs (AMD EPYC, Intel Xeon).", "r²SCAN response to a field in VASP (again, by damped steps, as the Born charges had missed their sum rule), 3 runs (96 to 104 atoms): 1,145 to 2,626 s each on 16 vCPUs (AMD EPYC).", "r²SCAN+rVV10 force constants in VASP, 4 runs (96 to 104 atoms): 423 to 732 s each on 16 vCPUs (AMD EPYC, Intel Xeon).", "r²SCAN+rVV10 elastic constants in VASP, 6 runs (96 to 104 atoms): 600 to 1,135 s each on 16 vCPUs (AMD EPYC, Intel Xeon).", "HSE06 levels in VASP, 4 runs (96 to 104 atoms): 95 to 136 s each on 16 vCPUs (AMD EPYC).", "r²SCAN optical spectrum in VASP, 4 runs (96 to 104 atoms): 308 to 836 s each on 16 vCPUs (AMD EPYC).", "melt and quench on the learned potential PET-MAD-S 1.6, 2 runs (99 atoms): 3,842 to 4,016 s each on 4 vCPUs (AMD EPYC, Intel Xeon)."]}